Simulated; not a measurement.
{"formula": "CaMnO2", "space_group": "Pmmn", "property": "altermagnetism and spin splitting", "method": {"name": "r²SCAN+U (U = 1.7 eV on Mn)", "program": "dft", "known_error": "Its classing of a given order agreed with a second analysis for all 137 antiferromagnets in our tests, so it is as sure as the calculated order and structure."}, "notes": ["The remaining notes are on the crystal's structure and ground state.", "In our tests on oxides of divalent Mn or Ni, the gap in r²SCAN with a U was mostly too narrow, by up to 1.8 eV.", "r²SCAN+U can choose the wrong magnetic order, or give one to a crystal that really has none."], "values": {"is_altermagnet": false, "largest_spin_moment_within_a_sphere_μB": 4.25}, "structure": {"origin_choice": 2, "cell": {"a": 3.247, "b": 4.674, "c": 6.484}, "sites": [["Ca", "2a", 0.25, 0.25, 0.1342], ["Mn", "2a", 0.25, 0.25, 0.6211], ["O", "2b", 0.25, 0.75, 0.1346], ["O", "2b", 0.25, 0.75, 0.6089]], "relaxed_in": "r²SCAN+U (U = 1.7 eV on Mn)", "starting_structure": "a calculated one from the Materials Project"}, "ground_state": {"method": "r²SCAN+U", "program": "dft", "energy_above_hull_meV_per_atom": 19, "magnetic_order": "antiferromagnetic"}, "notes_on_the_results": {"notes": ["In the calculated order, spins are opposed in 2/3 of the Mn–Mn pairs at 3.25 Å and in all at 4.67 Å. The real crystal's pattern can be another.", "It isn't an altermagnet, since a translation takes one spin's atoms to the other's, which makes the two spins' bands the same at every k-point. None of the orders that were searched is one."]}}